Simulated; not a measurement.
{"formula": "Ti8CN2", "space_group": "C2/m", "property": "Bader charges", "method": {"name": "r²SCAN, with Bader's analysis of the density", "program": "our DFT code", "known_error": "In our tests on over 100 crystals, our DFT code's and VASP's mean charges of an element differed by 0.01 e in the median, and by about 0.3 e at most, in perchlorates, where our DFT code's match a calculation with all the electrons."}, "notes": ["Sites are numbered by element in the order of the structure's list, and are given only where an element's atoms differ by 0.05 e or more.", "A Bader charge is not an oxidation state: in a salt it's usually smaller, and in an alloy it also counts how the atoms share the space.", "Our own script averages the atoms' charges, and gives any maximum of the density on a bond between two like atoms of a non-metal or metalloid to those atoms.", "Electrons between the atoms, as in an electride, count as an atom's unless the density has a maximum there."], "structure": {"cell": {"a": 9.451, "b": 7.031, "c": 4.516, "beta": 90.69}, "sites": [["Ti", "4i", 0.1772, 0, 0.7386], ["Ti", "4i", 0.3917, 0, 0.2493], ["Ti", "8j", 0.1059, 0.2089, 0.2425], ["C", "2a", 0, 0, 0], ["N", "4i", 0.3897, 0, 0.7496]], "relaxed_in": "r²SCAN", "starting_structure": "a calculated one from the Alexandria database"}, "values": {"mean_charges_e": {"Ti": 0.79, "C": -2.39, "N": -1.97}, "charges_of_unlike_sites_e": {"Ti1": 0.62, "Ti2": 1.07, "Ti3": 0.74}, "mean_basin_volumes_Å3": {"Ti": 14.0, "C": 13.9, "N": 12.1}}, "ground_state": {"method": "r²SCAN", "program": "our DFT code", "energy_above_hull_meV_per_atom": 86, "magnetic_order": "none"}, "run_times": {"this_property": ["Our DFT code, r²SCAN single point with Bader charges (11 atoms, 588 k-points): 23 s on 16 vCPUs (AMD EPYC)."]}}